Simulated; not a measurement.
{"formula": "RbLiAgBr3", "space_group": "P2_1/m", "property": "Bader charges", "method": {"name": "r²SCAN+rVV10, with Bader's analysis of the density", "program": "our DFT code", "known_error": "In our tests on over 100 crystals, our DFT code's and VASP's mean charges of an element differed by 0.01 e in the median, and by about 0.3 e at most, in perchlorates, where our DFT code's match a calculation with all the electrons."}, "notes": ["Sites are numbered by element in the order of the structure's list, and are given only where an element's atoms differ by 0.05 e or more.", "A Bader charge is not an oxidation state: in a salt it's usually smaller, and in an alloy it also counts how the atoms share the space.", "Our own script averages the atoms' charges, and gives any maximum of the density on a bond between two like atoms of a non-metal or metalloid to those atoms.", "The remaining notes are on the crystal's structure and ground state.", "r²SCAN+rVV10 puts Cu's and Ag's filled d levels too high, so such a compound's gap is typically 1 to 2 eV too narrow, and can close."], "structure": {"cell": {"a": 8.675, "b": 4.222, "c": 9.955, "beta": 109.85}, "sites": [["Rb", "2e", 0.2052, 0.25, 0.2426], ["Li", "2e", 0.1363, 0.25, 0.6279], ["Ag", "2e", 0.6321, 0.25, 0.0911], ["Br", "2e", 0.1278, 0.25, 0.88], ["Br", "2e", 0.5093, 0.25, 0.7967], ["Br", "2e", 0.8124, 0.25, 0.4897]], "relaxed_in": "r²SCAN+rVV10", "starting_structure": "a calculated one from the Alexandria database"}, "values": {"mean_charges_e": {"Rb": 0.84, "Li": 0.9, "Ag": 0.49, "Br": -0.75}, "charges_of_unlike_sites_e": {"Br1": -0.74, "Br2": -0.62, "Br3": -0.88}, "mean_basin_volumes_Å3": {"Rb": 27.8, "Li": 3.8, "Ag": 20.6, "Br": 38.2}}, "ground_state": {"method": "r²SCAN+rVV10", "program": "our DFT code", "energy_above_hull_meV_per_atom": 30, "magnetic_order": "none"}, "notes_on_the_results": {"notes": ["The basins leave out 3% of the cell, where the density is under 0.001 electrons per bohr³."]}, "run_times": {"this_property": ["Our DFT code, r²SCAN+rVV10 single point with Bader charges (12 atoms, 120 k-points): 9 s on 16 vCPUs (Intel Xeon)."]}}